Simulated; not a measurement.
{"material": "Pt(001) on InTaO₄(−111) (wolframite structure)", "family": "metal films on oxides and halides", "design": {"metal": "Pt(001)", "substrate": "InTaO4(-111)"}, "interface": "Pt(001) on InTaO₄(−111) (wolframite structure)", "metal_structure": "fcc", "model": "A clean film on a clean face, at 0 K. It is strained to a common cell with at least six of its atoms to a layer, and never to a smaller one or a multiple of that, even where the two lattices match, so it usually meets the face at many different sites. The work of adhesion is the work to part them, or twice the metal's surface energy if that is less. The contact angle follows from it by the Young–Dupré equation.", "method": "r²SCAN+rVV10 with PAW at 450 eV, in the DFT code. The learned potential PET-MAD searched for the face's reconstruction and the film's placing, and DFT relaxed the lowest that it found, with the ceramic's lower half held and the film's outer layers rigid. There is no dipole correction. Each material's crystal and surface energy, and an insulator's band edges, were calculated once beforehand, and aren't among this design's timed runs.", "check_against_measurements": {"summary": "The work of adhesion was compared with published wetting, mostly read at second hand (Harding 1970, Ogino 1973, Li 1992, Gladkikh 2015, and others). Nearly all is of liquid drops, whose works were divided by 0.78, the median ratio of the liquids' measured tensions to the calculated surface energies. On 46 pairs, changes were 0.73 J/m² off, against 0.84 for predicting none, but changes of substrate alone were no better than predicting none, and Fe, Co and Ni on silica came out about 1 J/m² too low. So the least change is supported only for a change of metal. A single contact angle, fitted to all pairs, does better, at 0.60. Pairs that reacted in the laboratory were left out, though some are allowed here, such as Ti on MgO. The angle was not scored, and the height and the barrier are unchecked. Three pairs that were found later, on Y₂O₃ and BaTiO₃, were missed by 0.4 to 0.6 J/m², and leave those figures nearly as they are. Only 16 of the listed crystals were compared, so the rest are unchecked, as are films of Sb, Bi and compounds.", "properties": {"work of adhesion": {"bar": "missed, with an error in a change of 0.73 J/m² where at most 0.45 was allowed, and 73% of signs right where 80% were needed", "least_change_taken_as_resolved": "0.8 J/m²"}}, "failed": {"a work of adhesion's change between two substrates": "an error in a change of 0.68 J/m², against a bar of 0.45 and 0.60 for predicting no change"}}, "warnings": ["There is no Hubbard U, and no spin unless the metal is a magnet, so electrons that pass to the oxide's cations are poorly described."], "work_of_adhesion_J_per_m2": 1.33, "work_to_part_J_per_m2": 1.33, "work_to_part_before_sides_relax_J_per_m2": 2.16, "work_to_part_by_PET_MAD_J_per_m2": 0.73, "given_back_as_sides_relax_J_per_m2": {"film": 0.15, "ceramic": 0.68}, "contact_angle_degrees": 118, "metal_surface_energy_J_per_m2": 2.5, "ceramic_surface_energy_mean_of_both_faces_J_per_m2": 1.31, "first_layer_above_highest_ceramic_atom_angstrom": 1.56, "first_layer_to_nearest_ceramic_atom": {"Pt–O": {"least_angstrom": 2.05, "mean_angstrom": 2.49, "film_atoms": 12, "film_atoms_near_the_least": 7, "near_means_within_angstrom": 0.35}, "Pt–Ta": {"least_angstrom": 2.67, "mean_angstrom": 3.44, "film_atoms": 12, "film_atoms_near_the_least": 2, "near_means_within_angstrom": 0.35}, "Pt–In": {"least_angstrom": 2.73, "mean_angstrom": 3.35, "film_atoms": 12, "film_atoms_near_the_least": 7, "near_means_within_angstrom": 0.35}}, "in_the_top_angstrom_of_a_cell_of_the_bare_face": "5 O, 1 In and 1 Ta", "area_angstrom2": 94.8, "film_principal_strains": [0.0651, -0.0372], "angle_as_laid_between_film_shortest_in_plane_bond_and_face_shortest_repeat_degrees": 12.1, "k_mesh": [3, 2, 1], "electron_barrier_with_HSE06_edges_eV": 2.63, "ceramic_HSE06_gap_on_its_mesh_eV": 5.46, "barrier_range_over_the_middle_atoms_eV": 1.17, "barrier_definition": "The bulk's HSE06 conduction edge, lined up on the electrostatic potential at the slab's middle atoms, less the slab's r²SCAN+rVV10 Fermi level. The range is the span of those atoms' line-ups. That span is between single sites of a thin, relaxed slab, and isn't the mean's error. In 173 test designs the innermost atoms alone moved the mean by at most about 0.25 eV.", "bulk_HSE06_and_r2SCAN_edges_seconds_on_16_CPUs": 35, "crystals": ["InTaO₄ is indexed in P2/c, with a = 4.831 Å, b = 5.777 Å, c = 5.155 Å, β = 91.3°, as DFT relaxed it. It started from the Crystallography Open Database's entry 4329321, which PET-MAD relaxed first."], "structure_relaxed_by_PET_MAD": {"cell_angstrom": [[-3.724, 6.789, 0.0], [-10.245, -6.789, 0.0], [0.0, 0.0, 26.806]], "elements": ["O", "O", "O", "O", "O", "O", "Ta", "Ta", "In", "In", "O", "O", "O", "O", "In", "In", "Ta", "Ta", "O", "O", "O", "O", "O", "O", "O", "O", "O", "O", "O", "O", "Ta", "Ta", "In", "In", "O", "O", "O", "O", "In", "In", "Ta", "Ta", "O", "O", "O", "O", "O", "O", "O", "O", "O", "O", "O", "O", "Ta", "Ta", "In", "In", "O", "O", "O", "O", "In", "In", "Ta", "Ta", "O", "O", "O", "O", "O", "O", "Pt", "Pt", "Pt", "Pt", "Pt", "Pt", "Pt", "Pt", "Pt", "Pt", "Pt", "Pt", "Pt", "Pt", "Pt", "Pt", "Pt", "Pt", "Pt", "Pt", "Pt", "Pt", "Pt", "Pt", "Pt", "Pt", "Pt", "Pt", "Pt", "Pt", "Pt", "Pt", "Pt", "Pt", "Pt", "Pt", "Pt", "Pt", "Pt", "Pt", "Pt", "Pt", "Pt", "Pt", "Pt", "Pt", "Pt", "Pt"], "positions_angstrom": [[-7.762, -0.587, 5.5], [-4.501, 6.202, 5.5], [-12.046, -0.513, 5.596], [-5.062, -0.513, 5.596], [-2.686, 1.535, 5.775], [-9.67, 1.535, 5.775], [-3.041, 5.149, 6.405], [-6.302, -1.64, 6.405], [-4.674, 1.454, 6.328], [-11.658, 1.454, 6.328], [-10.02, -4.792, 6.345], [-6.759, 1.997, 6.345], [-4.482, 3.676, 6.33], [-7.743, -3.113, 6.33], [-9.75, -2.668, 6.86], [-6.489, 4.12, 6.86], [-1.288, 0.797, 6.675], [-8.272, 0.797, 6.675], [-11.865, -2.718, 7.223], [-4.88, -2.718, 7.223], [-9.578, -0.674, 7.552], [-2.593, -0.674, 7.552], [-3.514, 6.26, 7.814], [-6.774, -0.529, 7.814], [-4.451, 1.274, 8.457], [-11.436, 1.274, 8.457], [-1.658, 1.378, 8.598], [-8.643, 1.378, 8.598], [-9.551, -3.354, 8.888], [-6.291, 3.434, 8.888], [-10.009, -0.038, 9.385], [-3.024, -0.038, 9.385], [-11.639, -3.452, 9.397], [-8.378, 3.337, 9.397], [-3.477, 3.83, 9.545], [-6.738, -2.958, 9.545], [-11.418, -1.26, 9.686], [-4.433, -1.26, 9.686], [-13.545, -0.776, 9.881], [-6.558, -0.778, 9.893], [-4.876, 2.603, 9.847], [-8.139, -4.193, 9.849], [-8.637, -0.851, 10.407], [-1.65, -0.844, 10.4], [-6.285, 1.194, 10.614], [-9.574, -5.576, 10.588], [-3.505, 1.309, 10.781], [-10.52, 1.292, 10.799], [-11.453, -3.637, 11.472], [-8.103, 3.186, 11.509], [-5.369, 3.274, 11.656], [-8.618, -3.554, 11.709], [-3.032, 5.38, 11.955], [-6.293, -1.477, 11.986], [-9.998, -4.978, 12.408], [-6.739, 1.838, 12.406], [-8.362, -1.63, 12.689], [-5.086, 5.149, 12.642], [-10.487, -1.133, 12.69], [-3.475, -1.111, 12.654], [-1.181, 0.587, 12.72], [-8.177, 0.645, 12.696], [-3.24, 1.08, 12.859], [-10.306, 1.009, 12.897], [-11.944, -2.406, 12.846], [-4.919, -2.354, 12.894], [-5.304, 1.059, 13.352], [-12.421, 0.956, 13.456], [-3.103, 3.124, 13.462], [-6.185, -3.79, 13.522], [-10.498, -3.665, 13.749], [-7.08, 3.176, 13.872], [-2.582, -1.989, 15.363], [-4.647, 0.932, 15.374], [-5.306, -1.64, 15.471], [-6.076, -4.366, 15.49], [-7.213, 1.773, 15.539], [-7.922, -1.043, 15.344], [-8.643, -3.653, 15.65], [-9.449, -6.657, 15.385], [-10.488, -0.29, 15.498], [-11.279, -2.953, 15.55], [-1.926, 0.718, 15.504], [-3.674, 4.265, 15.145], [-0.864, -1.042, 17.245], [-2.794, 2.498, 17.33], [-3.558, -0.33, 17.41], [-4.27, -3.173, 17.433], [-5.386, 3.013, 17.318], [-6.25, 0.196, 17.432], [-6.951, -2.604, 17.453], [-7.768, -5.463, 17.436], [-8.851, 0.806, 17.413], [-9.591, -1.995, 17.487], [-10.416, -4.929, 17.384], [-12.238, -1.51, 17.435], [-2.614, -2.048, 19.343], [-4.476, 1.346, 19.343], [-5.252, -1.482, 19.343], [-6.029, -4.311, 19.343], [-7.114, 1.912, 19.343], [-7.891, -0.917, 19.343], [-8.668, -3.745, 19.343], [-9.444, -6.574, 19.343], [-10.529, -0.351, 19.343], [-11.306, -3.179, 19.343], [-1.837, 0.781, 19.343], [-3.699, 4.175, 19.343], [-0.906, -0.916, 21.306], [-2.768, 2.478, 21.306], [-3.545, -0.351, 21.306], [-4.322, -3.179, 21.306], [-5.407, 3.043, 21.306], [-6.183, 0.215, 21.306], [-6.96, -2.614, 21.306], [-7.737, -5.442, 21.306], [-8.822, 0.781, 21.306], [-9.598, -2.048, 21.306], [-10.375, -4.876, 21.306], [-12.237, -1.482, 21.306]]}, "structure_relaxed_by_DFT": {"cell_angstrom": [[-3.724, 6.789, 0.0], [-10.245, -6.789, 0.0], [0.0, 0.0, 26.806]], "elements": ["O", "O", "O", "O", "O", "O", "Ta", "Ta", "In", "In", "O", "O", "O", "O", "In", "In", "Ta", "Ta", "O", "O", "O", "O", "O", "O", "O", "O", "O", "O", "O", "O", "Ta", "Ta", "In", "In", "O", "O", "O", "O", "In", "In", "Ta", "Ta", "O", "O", "O", "O", "O", "O", "O", "O", "O", "O", "O", "O", "Ta", "Ta", "In", "In", "O", "O", "O", "O", "In", "In", "Ta", "Ta", "O", "O", "O", "O", "O", "O", "Pt", "Pt", "Pt", "Pt", "Pt", "Pt", "Pt", "Pt", "Pt", "Pt", "Pt", "Pt", "Pt", "Pt", "Pt", "Pt", "Pt", "Pt", "Pt", "Pt", "Pt", "Pt", "Pt", "Pt", "Pt", "Pt", "Pt", "Pt", "Pt", "Pt", "Pt", "Pt", "Pt", "Pt", "Pt", "Pt", "Pt", "Pt", "Pt", "Pt", "Pt", "Pt", "Pt", "Pt", "Pt", "Pt", "Pt", "Pt"], "positions_angstrom": [[-7.762, -0.587, 5.5], [-4.501, 6.202, 5.5], [-12.046, -0.513, 5.596], [-5.062, -0.513, 5.596], [-2.686, 1.535, 5.775], [-9.67, 1.535, 5.775], [-3.041, 5.149, 6.405], [-6.302, -1.64, 6.405], [-4.674, 1.454, 6.328], [-11.658, 1.454, 6.328], [-10.02, -4.792, 6.345], [-6.759, 1.997, 6.345], [-4.482, 3.676, 6.33], [-7.743, -3.113, 6.33], [-9.75, -2.668, 6.86], [-6.489, 4.12, 6.86], [-1.288, 0.797, 6.675], [-8.272, 0.797, 6.675], [-11.865, -2.718, 7.223], [-4.88, -2.718, 7.223], [-9.578, -0.674, 7.552], [-2.593, -0.674, 7.552], [-3.514, 6.26, 7.814], [-6.774, -0.529, 7.814], [-4.451, 1.274, 8.457], [-11.436, 1.274, 8.457], [-1.658, 1.378, 8.598], [-8.643, 1.378, 8.598], [-9.551, -3.354, 8.888], [-6.291, 3.434, 8.888], [-10.009, -0.038, 9.385], [-3.024, -0.038, 9.385], [-11.639, -3.452, 9.397], [-8.378, 3.337, 9.397], [-3.477, 3.83, 9.545], [-6.738, -2.958, 9.545], [-11.418, -1.26, 9.686], [-4.433, -1.26, 9.686], [-13.546, -0.784, 9.89], [-6.558, -0.785, 9.904], [-4.875, 2.604, 9.853], [-8.14, -4.19, 9.851], [-8.64, -0.856, 10.395], [-1.652, -0.848, 10.388], [-6.281, 1.195, 10.606], [-9.562, -5.583, 10.573], [-3.502, 1.311, 10.782], [-10.512, 1.295, 10.788], [-11.455, -3.675, 11.46], [-8.095, 3.181, 11.503], [-5.366, 3.28, 11.65], [-8.625, -3.542, 11.693], [-3.034, 5.36, 11.952], [-6.299, -1.474, 11.987], [-9.987, -4.986, 12.388], [-6.746, 1.843, 12.39], [-8.356, -1.634, 12.707], [-5.084, 5.146, 12.663], [-10.488, -1.147, 12.67], [-3.473, -1.11, 12.634], [-1.167, 0.575, 12.71], [-8.177, 0.639, 12.674], [-3.229, 1.069, 12.873], [-10.305, 0.98, 12.884], [-11.935, -2.434, 12.825], [-4.92, -2.351, 12.894], [-5.298, 1.09, 13.343], [-12.403, 0.973, 13.432], [-3.098, 3.131, 13.478], [-6.172, -3.814, 13.47], [-10.492, -3.675, 13.728], [-7.076, 3.184, 13.859], [-2.622, -2.013, 15.33], [-4.669, 0.96, 15.376], [-5.32, -1.624, 15.429], [-6.112, -4.379, 15.442], [-7.258, 1.712, 15.492], [-7.924, -1.007, 15.332], [-8.662, -3.629, 15.579], [-9.475, -6.639, 15.41], [-10.508, -0.298, 15.51], [-11.321, -2.93, 15.512], [-1.957, 0.671, 15.5], [-3.706, 4.29, 15.137], [-0.898, -1.052, 17.251], [-2.822, 2.478, 17.262], [-3.577, -0.382, 17.373], [-4.287, -3.208, 17.346], [-5.395, 2.992, 17.242], [-6.257, 0.158, 17.392], [-6.96, -2.621, 17.387], [-7.786, -5.44, 17.374], [-8.863, 0.779, 17.373], [-9.598, -2.005, 17.431], [-10.441, -4.916, 17.305], [-12.262, -1.496, 17.4], [-2.621, -2.055, 19.242], [-4.483, 1.339, 19.242], [-5.259, -1.49, 19.242], [-6.036, -4.318, 19.242], [-7.121, 1.905, 19.242], [-7.898, -0.924, 19.242], [-8.674, -3.752, 19.242], [-9.451, -6.581, 19.242], [-10.536, -0.358, 19.242], [-11.313, -3.187, 19.242], [-1.844, 0.773, 19.242], [-3.706, 4.168, 19.242], [-0.913, -0.924, 21.205], [-2.775, 2.47, 21.205], [-3.552, -0.358, 21.205], [-4.328, -3.187, 21.205], [-5.414, 3.036, 21.205], [-6.19, 0.208, 21.205], [-6.967, -2.621, 21.205], [-7.744, -5.45, 21.205], [-8.829, 0.773, 21.205], [-9.605, -2.055, 21.205], [-10.382, -4.884, 21.205], [-12.244, -1.49, 21.205]]}, "run_times": ["search of a film's placings with PET-MAD (120 atoms): 122 s on 16 vCPUs (AMD EPYC).", "r²SCAN+rVV10 relaxation of a slab, 5 runs (48 to 120 atoms): 36 to 581 s each on 16 vCPUs (AMD EPYC, Intel Xeon).", "r²SCAN+rVV10 levels of a slab (120 atoms): 59 s on 16 vCPUs (AMD EPYC)."]}